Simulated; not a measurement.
{"formula": "Sc3Si2", "space_group": "P4/mbm", "property": "optical response and colour of a metal", "method": {"name": "r²SCAN", "program": "dft", "known_error": "In our tests on 21 metals, its reflectance near 633 nm missed the measured one by 4 percentage points in the median, but by 19 to 28 in copper, TiN and AuAl₂, and in an earlier test by 38 in VN."}, "notes": ["The spectrum is that of independent particles, without local fields or spin–orbit coupling. The free electrons' damping isn't calculated, but taken as 0.1 eV. The transitions between bands are smeared by 0.1 eV, and their lifetimes, which would smooth peaks and dips, are left out.", "A reflectance is a flat surface's at normal incidence, and the colour is that of its mirror reflection in daylight. They and ε are means over polarisations. The film is free-standing and has that mean ε, and the sunlight is AM1.5G. The sphere is far smaller than the wavelength, and a value for a range is a mean over photon energy. The dip is the lowest clear local minimum from 390 to 750 nm, and its place is only rough.", "These are the figures of the magnetic order that is given, and can change much with that order. The plasma energy and colour can be far off if the moments are false.", "The lowest plasmon is taken as the first energy at which ε₁ rises through zero with an ε₂ under 2, or under 5 if that zero is sharp. The strongest peak of energy loss can lie far higher. Over 8 eV ε₁ often grazes zero, so the plasmon can be many eV wide, and another zero could have counted. Its energy hasn't been tested against measurement."], "caution": "The crystal's structure or ground state is in some doubt; see the notes after the results.", "structure": {"cell": {"a": 7.011, "c": 3.944}, "sites": [["Sc", "2a", 0, 0, 0], ["Sc", "4h", 0.1745, 0.6745, 0.5], ["Si", "4g", 0.3781, 0.8781, 0]], "relaxed_in": "r²SCAN", "starting_structure": "a calculated one from the Open Quantum Materials Database"}, "values": {"unscreened_plasma_energy_of_free_electrons_eV": 2.68, "least_unscreened_plasma_energy_over_polarisations_eV": 2.27, "polarisation_of_plasmon_and_onset": "across c", "lowest_plasmon_eV": 15.63, "interband_onset_eV": null, "reflectance_percent": {"450 nm": 47, "550 nm": 50, "633 nm": 46, "650 nm": 46}, "permittivity_at_633_nm": {"ε1": 8.0, "ε2": 17}, "dip_in_reflectance": {"wavelength_nm": 740, "reflectance_percent": 43}, "interband_ε2": {"0.5 eV": 25, "0.75 eV": 28, "1 eV": 30, "1.25 eV": 22, "1.5 eV": 14, "2 eV": 18, "3 eV": 12, "5 eV": 9.8}, "colour_CIELAB": {"L*": 76, "a*": -3, "b*": 2, "C*": 4}, "sunlight_absorbed_by_an_opaque_piece_percent": 50, "daylight_through_a_10_nm_film_percent": 24, "width_of_hyperbolic_range_eV": 0.0, "absorption_of_a_small_sphere_in_water_um2_per_um3": {"400 to 700 nm": 16, "700 to 1350 nm": 6.1}, "mean_interband_ε2_from_800_to_2500_nm": 24}, "ground_state": {"method": "r²SCAN", "program": "dft", "energy_above_hull_meV_per_atom": 54, "magnetic_order": "ferromagnetic", "kind_of_order_is_decided_in_this_method": false}, "notes_on_the_results": {"notes": ["The free electrons' plasma energy is 2.68 eV (2.9 across c and 2.3 along c). The plasmon is given for light polarised across c, where the crystal conducts best. That polarisation's ε₁ first rises through zero at 0.49 eV, but with an ε₂ of 36 that is too damped to count as a plasmon. The lowest zero that is sharp, or has little loss, is the plasmon at 15.63 eV.", "Up to 8 eV, the mean ε₂ of the transitions between bands has local peaks of 31 at 0.9 eV, 19 at 2.2 eV and 10 at 5.2 eV. For light polarised across c, the ε₂ of the transitions between bands is already over 1 at 0.3 eV, the lowest energy that is looked at, so no onset is given. A clear window, in which it stays under 1 just above the plasmon, is looked for only where the plasmon lies under 5 eV.", "At 633 nm, depending on the polarisation, it reflects 45% across c and 49% along c, a contrast of 4 points.", "The absorption of a small sphere of it in water has no strong, clear peak between 0.5 and 5 eV, but rises to 42 μm² per μm³ by 5 eV. The sphere's plasmon needs ε₁ near −3.5 and a small ε₂.", "From 2.36 eV to 3.02 eV, ε₁ is negative for one polarisation and positive for another, and that is the widest of several such stretches. But to count as hyperbolic it has to be larger in size than ε₂ in both, and no such range is 0.05 eV wide. Within that stretch it comes nearest at 2.88 eV, where ε is −1.8 + 12i across c and 2.3 + 16i along c.", "The remaining notes are on the crystal's structure and ground state.", "The magnetic order is undecided, since the lowest states are too close to rank with confidence. DFT often gives a metal weak moments that the real one lacks, so this one's may not be real."]}, "run_times": {"this_property": ["r²SCAN single point with independent-particle optics (10 atoms, 448 k-points, 87 empty bands, spin-polarised): 14 min on 16 vCPUs (AMD EPYC)."]}}